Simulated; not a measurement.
{"formula": "Mg2HfCo9", "space_group": "R-3m", "property": "magnetic moments under pressure", "method": {"name": "r²SCAN, from cells of slightly less and more volume with the shape and atoms relaxed, at 0 K", "program": "dft", "known_error": "In our tests of r²SCAN on three strongly magnetic metals, the net moment's fall with pressure was within 12% of the measured one in two of them, but three times too small in YFe₂, and in 29 crystals whose d ln m/d ln V was 1 or more, another meta-GGA found no magnetic order in half, and typically differed by a factor of two in the rest."}, "notes": ["The values leave out spin–orbit coupling.", "The remaining notes are on the crystal's structure and ground state.", "r²SCAN puts the magnetic metals Cr, Fe and Co too low in energy beside many of their compounds, so one that has been made can seem unstable, most of all where that element is among its competing phases.", "r²SCAN can give a metal moments that are too large, or that the real one lacks, and can choose the wrong order."], "caution": "Some of these results are doubtful; see the notes after them.", "values": {"log_moment_slope_with_log_volume": 0.76, "hydrostatic_bulk_modulus_GPa": 151}, "structure": {"cell": {"a": 4.79, "c": 23.43}, "sites": [["Mg", "6c", 0, 0, 0.1442], ["Hf", "3a", 0, 0, 0], ["Co", "3b", 0, 0, 0.5], ["Co", "6c", 0, 0, 0.3339], ["Co", "18h", 0.1651, 0.8349, 0.2498]], "relaxed_in": "r²SCAN", "starting_structure": "a calculated one from the Alexandria database"}, "ground_state": {"method": "r²SCAN", "program": "dft", "energy_above_hull_meV_per_atom": 52, "magnetic_order": "ferromagnetic"}, "notes_on_the_results": {"notes": ["With 2% less and more volume (steps of 0.02 in ln V), and the shape and atoms relaxed, in the same magnetic order, the pressure changes by +3.18 and −2.87 GPa, which is a bulk modulus of 151 GPa. Each 1% of volume changes a by 0.34% and c by 0.31%.", "The integral of the spin density's size, which is 1.54 μB per atom, changes by −1.50% when squeezed and by +1.52% when stretched, so d ln m/d ln V is 0.76. The net moment changes by −0.168 and +0.188 μB per formula unit.", "Its elastic constants didn't settle whether the structure is mechanically stable, and these results are for it with its symmetry kept."]}, "run_times": {"this_property": ["r²SCAN relaxation in a fixed cell, 5 runs (12 atoms, 784 k-points, spin-polarised): from 24 s (4 steps) to 3.2 min (3 steps) on 16 vCPUs, summing to 6.3 min."]}}